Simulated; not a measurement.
{"formula": "LiSrSb", "space_group": "Pnma", "property": "surface energy and band edges", "of": {"face": "(0 0 1)", "termination": "Sr, with Sb at 0.97 Å beneath it as cut"}, "method": {"name": "r²SCAN+rVV10 on a slab, with HSE06 for the band edges that are marked so", "program": "dft", "known_error": "In our tests on ten faces, ionisation energies were on average 0.4 eV off in HSE06 and 0.8 in r²SCAN, and up to 1.1 and 1.7 too low (MgO), and seven faces' affinities 0.3 and 0.4 eV off on average, and up to 0.9 and 1.2; the surface energy is untested."}, "notes": ["The band edges are the crystal's own, and leave out the face's states in the gap.", "The slab is bare and stoichiometric. A learned potential (PET-OMat) chose its cut and starting positions, from which r²SCAN+rVV10 relaxed it, with its middle held. A reconstruction may have been missed.", "The remaining notes are on the crystal's structure and ground state.", "Without spin–orbit coupling, a narrow gap in r²SCAN+rVV10 of a compound of Sb, Te, Hg or Tl can be too wide as well as too narrow.", "With spin–orbit coupling a gap in r²SCAN+rVV10 is usually too narrow, so it needn't be nearer the real one than the gap without."], "structure": {"cell": {"a": 8.026, "b": 4.814, "c": 8.43}, "sites": [["Li", "4c", 0.1588, 0.25, 0.0757], ["Sr", "4c", 0.0033, 0.25, 0.7079], ["Sb", "4c", 0.2767, 0.25, 0.4067]], "relaxed_in": "r²SCAN+rVV10", "starting_structure": "a measured one from the Crystallography Open Database", "slab": {"atoms": 36, "thickness_A": 25.3, "surface_cell": {"a": 4.81, "b": 8.03, "gamma": 90.0}}}, "values": {"surface_energy_J_per_m2": 0.82, "ionisation_energy_eV": 2.26, "electron_affinity_eV": 1.26, "ionisation_energy_hse06_eV": 2.3, "electron_affinity_hse06_eV": 1.12, "gap_at_face_eV": 0.73, "empty_surface_states_below_conduction_bottom_eV": 0.27, "tensile_surface_stress_averaged_over_directions_N_per_m": 0.1, "outer_atoms_move_out_from_slab_middle_A": {"Sr": -0.18}}, "ground_state": {"method": "r²SCAN+rVV10", "program": "dft", "energy_above_hull_meV_per_atom": 0, "magnetic_order": "none"}, "notes_on_the_results": {"notes": ["The cut breaks 15.5 Sr–Sb (3.42 to 3.72 Å) and 5.2 Li–Sb (2.95 Å) bonds per nm², besides 15.5 Li–Sr (3.29 to 3.34 Å) contacts, for the two new faces together.", "The values leave out spin–orbit coupling, which takes the crystal's gap from 1.00 to 0.84 eV, and can move both band edges."]}, "run_times": {"this_property": ["The learned potential PET-OMat, first guess at the structure, which DFT may not use (12 atoms): 12 s on 4 vCPUs (AMD EPYC).", "The learned potential PET-OMat, screening and relaxations of candidate slabs, 4 runs (at most 128 atoms): from 33 s (1 face) to 3.4 min (13 faces) on 16 vCPUs, summing to 5.5 min.", "r²SCAN+rVV10 relaxation in a fixed cell, 8 runs (cell with vacuum): from 8 s (24 atoms, 8 k-points, 5 steps) to 75 s (36 atoms, 15 k-points, 5 steps) on 16 vCPUs, summing to 4.5 min.", "r²SCAN+rVV10 single point, 8 runs (cell with vacuum): from 6 s (24 atoms, 10 k-points) to 60 s (36 atoms, 24 k-points) on 16 vCPUs, summing to 3.5 min.", "r²SCAN+rVV10 single point, 8 runs: from 12 s (12 atoms, 50 k-points) to 40 s (24 atoms, 8 k-points, cell with vacuum) on 4 vCPUs (Intel Xeon), summing to 3.4 min.", "r²SCAN+rVV10 single point with band energies, 4 runs (36 atoms, cell with vacuum): from 23 s (18 k-points, bands at 18 k-points) to 55 s (10 k-points, bands at 18 k-points) on 16 vCPUs, summing to 2.4 min.", "r²SCAN+rVV10 single point with band energies, 2 runs (12 atoms, bands at 1 k-point): 7 s (45 k-points) and 9 s (54 k-points) on 4 vCPUs (Intel Xeon).", "HSE06 single point with band energies (12 atoms, 54 k-points, bands at 2 k-points): 11 s on 16 vCPUs (AMD EPYC).", "HSE06 single point, 4 runs (24 atoms, cell with vacuum): from 23 s (6 k-points) to 34 s (8 k-points) on 16 vCPUs (AMD EPYC), summing to 1.9 min.", "Together these used 5.0 vCPU-hours.", "These runs were for 4 cuts of its faces together."]}}